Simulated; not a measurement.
{"formula": "CsLiSiP2", "space_group": "C2/m", "property": "relaxed structure and formation energy", "method": {"name": "r²SCAN+rVV10", "program": "dft"}, "notes": ["A learned potential took the relaxation's first steps, and DFT finished it. No distortion of lower symmetry was looked for, except any that an order of spins or orbitals brings, so the crystal may be unstable against one.", "The hull is built from a list of measured and predicted phases of these elements, in the same method. Most of those were relaxed by a learned potential and then loosely by DFT, which in a few left the potential's cell as it was.", "A label such as P1 counts that element's sites, in the structure's order.", "Our list of phases has no other structure of this formula, so none was compared."], "caution": "Some of these results are doubtful; see the notes after them.", "values": {"formation_energy_eV_per_atom": -0.579, "energy_above_hull_meV_per_atom": 52, "cohesive_energy_eV_per_atom": 3.44, "band_gap_eV": 0.7, "gap_is_direct": false, "least_direct_gap_eV": 0.73, "density_g_per_cm3": 3.15, "volume_Å3_per_atom": 24.22, "magnetic_order": "none", "dimensions_of_bonding": 3, "is_polar": false, "nearest_neighbours_Å": {"Si–P": 2.24, "Li–P": 2.39, "Cs–P": 3.54}, "neighbours": {"Cs": "6 P at 3.54 to 3.67 Å", "Li": "4 P (2 at 2.39, 1 at 2.50 and 1 at 2.55 Å) and 2 Si at 2.82 Å [LiP₄ tetrahedron, angles 103 to 126°]", "Si": "4 P (1 at 2.24, 1 at 2.27 and 2 at 2.34 Å) and 2 Li at 2.82 Å [SiP₄ tetrahedron, angles 97 to 114°]", "P1": "2 Si at 2.34 Å, 1 Li at 2.50 Å and 4 Cs (1 at 3.57, 1 at 3.66 and 2 at 3.67 Å)", "P2": "2 Si at 2.24 and 2.27 Å, 3 Li (2 at 2.39 and 1 at 2.55 Å) and 2 Cs at 3.54 Å"}, "shortest_distances_of_other_pairs_Å": {"Li–Li": 2.85, "Si–Si": 2.99, "Cs–Li": 3.75, "Cs–Cs": 3.78}, "lowest_mixture_of_other_formulas": [{"formula": "Cs2SiP2", "space_group": "Ibam", "share_of_atoms": 0.5, "formation_energy_eV_per_atom": -0.642, "structure_is_from": "the Materials Project"}, {"formula": "Li2SiP2", "space_group": "I4_1/acd", "share_of_atoms": 0.5, "formation_energy_eV_per_atom": -0.62, "structure_is_from": "OQMD"}], "energy_above_that_mixture_meV_per_atom": 52}, "structure": {"cell": {"a": 13.131, "b": 3.779, "c": 9.89, "beta": 99.18}, "sites": [["Cs", "4i", 0.148, 0, 0.15], ["Li", "4i", 0.1922, 0, 0.5647], ["Si", "4i", 0.4457, 0, 0.3552], ["P", "4i", 0.1096, 0, 0.7756], ["P", "4i", 0.3856, 0, 0.5581]], "relaxed_in": "r²SCAN+rVV10", "before_relaxation": {"source": "a calculated one from the Alexandria database", "space_group": "C2/m", "cell": {"a": 13.243, "b": 3.829, "c": 10.007, "beta": 99.21}, "sites": [["Cs", "4i", 0.1484, 0, 0.1532], ["Li", "4i", 0.1917, 0, 0.564], ["Si", "4i", 0.4459, 0, 0.356], ["P", "4i", 0.109, 0, 0.7743], ["P", "4i", 0.3856, 0, 0.5574]]}}, "notes_on_the_results": {"notes": ["With a gap as narrow as this crystal's, r²SCAN+rVV10 can put the wrong valley lowest, as it does in Ge.", "Through its 4 P, Li shares edges with 2 Li and 2 Si, and corners with 2 Li (Li–P–Li 105°) and 4 Si. Through its 4 P, Si shares edges with 2 Li and 1 Si, and corners with 4 Li and 2 Si (Si–P–Si 108°). That count leaves out Cs.", "The formation energy is relative to bcc Cs, bcc Li, diamond Si and black P (measured enthalpies usually start from red P or else from white P, which lies higher).", "No moments survive from a start with parallel spins.", "The band gap is indirect, from the zone-boundary point k = (1, 0, −0.5) to Γ. The least direct gap lies at a point near k = (0.97, 0, −0.18). Here k is in the reciprocal axes of the conventional cell.", "At its size, the gap in r²SCAN+rVV10 is typically 20 to 40% too narrow, by our tests, and can be under half the real one."], "on_the_method": {"known_error": "On compounds with a large volume per atom in our tests, it missed measured formation enthalpies by 0.06 eV per atom and volumes by 1.7% on average. Its competing phases and elements may have used any of our builds. Put on one zero, their energies agreed within 0.13 meV per atom in nine of ten, but about one magnetic run in fifty ended in another state."}}, "run_times": {"relaxation_and_ground_state": ["The learned potential PET-MAD, first guess at the structure, which DFT may not use (10 atoms): 12 s on 4 vCPUs (Intel Xeon).", "r²SCAN+rVV10 single point (10 atoms, 40 k-points, spin-polarised): 11 s on 4 vCPUs (Intel Xeon).", "r²SCAN+rVV10 single point (10 atoms, 180 k-points): 7 s on 16 vCPUs (Intel Xeon).", "r²SCAN+rVV10 relaxation (10 atoms, 96 k-points, 6 steps): 9 s on 16 vCPUs (Intel Xeon).", "r²SCAN+rVV10 single point with band energies, 2 runs (10 atoms, 96 k-points): 5 s (bands at 38 k-points) and 6 s (bands at 158 k-points) on 16 vCPUs (Intel Xeon).", "r²SCAN+rVV10 single point with band energies, 2 runs (10 atoms, 96 k-points, bands at 10 k-points): 7 to 10 s each on 4 vCPUs (Intel Xeon).", "Together these used 9.9 vCPU-minutes."]}}